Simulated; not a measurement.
{"formula": "Ba3Pt8Sn", "space_group": "R3m", "property": "relaxed structure and formation energy", "method": {"name": "r²SCAN", "program": "our DFT code", "known_error": "On alloys and other crystals with few anions or none in our tests, it missed measured formation enthalpies by 0.05 eV per atom and volumes by 1.5% on average. Its competing phases and elements may have used any of our builds. Put on one zero, their energies agreed within 0.13 meV per atom in nine of ten, but about one magnetic run in fifty ended in another state."}, "notes": ["The values with spin–orbit coupling rest on a further run, with no atom moved. All the others leave it out. In our tests on six compounds, our DFT code and VASP differed by 0.01 eV per atom on average in the coupling's effect on the formation energy.", "The hull is built from a list of measured and predicted phases of these elements, in the same method. Most of those were relaxed by a learned potential and then loosely by DFT, which in a few left the potential's cell as it was.", "In our tests the cohesive energies of 22 transition metals missed by 0.4 eV per atom on average, and a compound carries its elements' errors in proportion.", "The states at the Fermi level are averaged over about 0.1 eV.", "A label such as Ba1 counts that element's sites, in the structure's order.", "The formation energy is relative to bcc Ba, fcc Pt and grey Sn.", "Our list of phases has no other structure of this formula, so none was compared.", "r²SCAN puts grey tin, the reference for Sn, about 0.1 eV per atom too far below white tin, the metal (against the real difference in Mehl et al., arXiv:2010.07168). So a metal's formation energy can be about 0.1 eV too high for each Sn atom, as our fit to measured intermetallics also finds, with a wide scatter. That changes its energy above the hull only where elemental Sn is a competing phase."], "caution": "Some of these results are doubtful; see the notes after them.", "values": {"formation_energy_eV_per_atom": -0.694, "energy_above_hull_meV_per_atom": 77, "cohesive_energy_eV_per_atom": 5.26, "band_gap_eV": 0.0, "states_at_fermi_level_per_eV_per_atom": 0.5, "unenhanced_sommerfeld_coefficient_mJ_per_K2_per_mol_of_atoms": 1.18, "density_g_per_cm3": 13.95, "volume_Å3_per_atom": 20.75, "magnetic_order": "none", "formation_energy_with_spin_orbit_eV_per_atom": -0.649, "band_gap_with_spin_orbit_eV": 0.0, "states_at_fermi_level_with_spin_orbit_per_eV_per_atom": 0.47, "dimensions_of_bonding": 3, "is_polar": true, "nearest_neighbours_Å": {"Pt–Pt": 2.72, "Pt–Sn": 2.82, "Ba–Pt": 3.17}, "neighbours": {"Ba1": "12 Pt (3 at 3.17, 6 at 3.29 and 3 at 3.31 Å), 3 Sn at 3.31 Å and 1 Ba at 3.46 Å", "Ba2": "12 Pt (3 at 3.28, 3 at 3.30 and 6 at 3.33 Å) and 4 Ba (1 at 3.46 and 3 at 3.52 Å)", "Ba3": "12 Pt (6 at 3.20, 3 at 3.36 and 3 at 3.50 Å), 3 Ba at 3.52 Å and 1 Sn at 3.62 Å", "Pt1": "6 Pt (3 at 2.72 and 3 at 2.78 Å), 3 Sn at 3.26 Å and 3 Ba at 3.31 Å [distorted icosahedron]", "Pt2": "6 Pt at 2.82 Å and 6 Ba (3 at 3.30 and 3 at 3.36 Å) [icosahedron]", "Pt3": "6 Pt at 2.72 to 2.84 Å, 4 Ba (1 at 3.17, 2 at 3.20 and 1 at 3.28 Å) and 2 Sn at 3.53 Å [distorted icosahedron]", "Pt4": "6 Pt (1 at 2.78 and 5 at 2.82 Å), 1 Sn at 2.82 Å and 5 Ba (2 at 3.29, 2 at 3.33 and 1 at 3.50 Å) [icosahedron]", "Sn": "12 Pt (3 at 2.82, 3 at 3.26 and 6 at 3.53 Å) and 4 Ba (3 at 3.31 and 1 at 3.62 Å)"}, "lowest_mixture_of_other_formulas": [{"formula": "BaPt2", "space_group": "Fd-3m", "share_of_atoms": 0.667, "formation_energy_eV_per_atom": -0.863, "structure_is_from": "the Materials Project"}, {"formula": "BaPt5", "space_group": "P6/mmm", "share_of_atoms": 0.167, "formation_energy_eV_per_atom": -0.566, "structure_is_from": "the Materials Project"}, {"formula": "PtSn", "space_group": "P6_3/mmc", "share_of_atoms": 0.167, "formation_energy_eV_per_atom": -0.607, "structure_is_from": "the Materials Project"}], "energy_above_that_mixture_meV_per_atom": 77}, "structure": {"cell": {"a": 5.644, "c": 27.08}, "sites": [["Ba", "3a", 0, 0, 0], ["Ba", "3a", 0, 0, 0.1278], ["Ba", "3a", 0, 0, 0.5105], ["Pt", "3a", 0, 0, 0.3127], ["Pt", "3a", 0, 0, 0.8143], ["Pt", "9b", 0.1657, 0.8343, 0.8995], ["Pt", "9b", 0.1667, 0.8333, 0.396], ["Sn", "3a", 0, 0, 0.6442]], "relaxed_in": "r²SCAN", "before_relaxation": {"source": "a calculated one from the Alexandria database", "space_group": "R3m", "cell": {"a": 5.686, "c": 27.31}, "sites": [["Ba", "3a", 0, 0, 0], ["Ba", "3a", 0, 0, 0.1271], ["Ba", "3a", 0, 0, 0.5083], ["Pt", "3a", 0, 0, 0.3126], ["Pt", "3a", 0, 0, 0.8138], ["Pt", "9b", 0.1656, 0.8344, 0.8993], ["Pt", "9b", 0.1676, 0.8324, 0.395], ["Sn", "3a", 0, 0, 0.6394]]}}, "notes_on_the_results": {"notes": ["DFT reaches this structure both by itself and after a learned potential has taken the relaxation's first steps. No distortion of lower symmetry was looked for, except any that an order of spins or orbitals brings, so the crystal may be unstable against one.", "In a separate calculation of its elastic constants at 0 K, a strain lowered the structure's energy, so it came out mechanically unstable. These values are for it undistorted.", "No lower state came from starting with parallel spins."]}, "run_times": {"relaxation_and_ground_state": ["The learned potential PET-MAD, first guess at the structure, which DFT may not use (12 atoms): 19 s on 4 vCPUs (AMD EPYC).", "Our DFT code, r²SCAN single point, 6 runs (12 atoms): from 10 s (32 k-points, spin-polarised) to 38 s (196 k-points, spin-polarised, light settings) on 4 vCPUs, summing to 2.0 min.", "Our DFT code, r²SCAN relaxation (12 atoms, 196 k-points, 6 steps): 19 s on 16 vCPUs (Intel Xeon).", "Our DFT code, r²SCAN relaxation (12 atoms, 64 k-points, 5 steps): 14 s on 4 vCPUs (AMD EPYC).", "Our DFT code, r²SCAN single point with band energies (12 atoms, 196 k-points, bands at 98 k-points): 15 s on 16 vCPUs (Intel Xeon).", "Our DFT code, r²SCAN single point with density of states (12 atoms, 108 k-points, 864-point k-mesh for the density of states): 11 s on 16 vCPUs (AMD EPYC).", "Our DFT code, r²SCAN+SOC single point with density of states (12 atoms, 108 k-points, 864-point k-mesh for the density of states): 73 s on 16 vCPUs (Intel Xeon).", "Together these used 42 vCPU-minutes."]}}